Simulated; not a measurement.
{"formula": "GaAlP2S8", "space_group": "P222", "property": "band gap", "method": {"name": "HSE06, without phonons or spin–orbit coupling, but for the values that name the coupling", "program": "dft", "known_error": "In our tests on 150 semiconductors to which it gave 1 to 4 eV, HSE06 missed the measured gap by 0.3 eV on average, and was up to about 1 eV too narrow in ionic ones."}, "notes": ["HSE06's band edges were sought on its k-mesh, at points where the ground state's bands lie at or near their edges, and where its own levels pointed to a narrower gap. So a place that symmetry doesn't fix is usually taken from those bands, and is only rough.", "Coordinates of k are in the reciprocal axes of the conventional cell."], "caution": "The crystal's structure or ground state is in some doubt; see the notes after the results.", "structure": {"cell": {"a": 5.649, "b": 5.728, "c": 9.343}, "sites": [["Ga", "1a", 0, 0, 0], ["Al", "1f", 0.5, 0, 0.5], ["P", "1c", 0, 0.5, 0], ["P", "1d", 0, 0, 0.5], ["S", "4u", 0.2128, 0.2781, 0.1168], ["S", "4u", 0.2252, 0.2051, 0.6199]], "relaxed_in": "r²SCAN+rVV10", "starting_structure": "a calculated one, made by putting other elements into a structure from the Materials Project or the Crystallography Open Database and relaxing it with the learned potential PET-OMat"}, "values": {"band_gap_eV": 3.71, "gap_type": "indirect", "valence_top_at": "zone-boundary point k = (0.5, 0, 0)", "conduction_bottom_at": "near k = (0.5, 0.4, 0)", "least_direct_gap_eV": 3.82, "least_direct_gap_at": "zone-boundary point k = (0.5, 0, 0)", "band_gap_with_spin_orbit_eV": 3.71}, "ground_state": {"method": "r²SCAN+rVV10", "program": "dft", "energy_above_hull_meV_per_atom": 38, "band_gap_eV": 2.89, "magnetic_order": "none"}, "notes_on_the_results": {"notes": ["Spin–orbit coupling doesn't change the gap in r²SCAN on this structure, and so is taken not to change HSE06's.", "The remaining notes are on the crystal's structure and ground state.", "The crystal's relaxation moved far from the starting structure."]}, "run_times": {"this_property": ["HSE06 single point with band energies (12 atoms, 32 k-points, bands at 2 k-points): 27 s on 16 vCPUs (AMD EPYC).", "r²SCAN single point, 2 runs (12 atoms): 11 s (36 k-points) and 16 s (120 k-points) on 4 vCPUs (AMD EPYC).", "r²SCAN single point with band energies (12 atoms, 36 k-points, bands at 74 k-points): 11 s on 16 vCPUs (AMD EPYC).", "r²SCAN single point with band energies (12 atoms, 36 k-points, bands at 18 k-points): 13 s on 4 vCPUs (AMD EPYC).", "r²SCAN+SOC single point with band energies (12 atoms, 36 k-points, with a search for the band edges over many further k-points): 38 s on 16 vCPUs (AMD EPYC).", "Together these used 23 vCPU-minutes.", "Of these, the runs added for a study of the band edges with spin–orbit coupling (methods run: r²SCAN, r²SCAN+SOC) used 16 vCPU-minutes.", "A calculation may also rest on runs that weren't added for it."]}}